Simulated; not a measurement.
{"subject": "GaP with S on 6.25% of the P sites (1.5×10²¹ cm⁻³)", "series": ["Dopants on 6.25% of the P sites of GaP (1.5×10²¹ cm⁻³)", "S on P in GaP"], "host": {"name": "GaP", "space_group": "F-43m", "conventional_vectors_ang": {"a": [5.452, 0.0, 0.0], "b": [0.0, 5.452, 0.0], "c": [0.0, 0.0, 5.452]}, "about": "Its lattice was relaxed beforehand in our DFT code, with r²SCAN.", "conduction_edge_at": "0.86 of the way from Γ to X", "valence_edge_at": "Γ"}, "cell": {"about": "One neutral dopant in a periodic cell with the undoped lattice, so the dopants form an ordered array, all of them substitutional, with no pairs, clusters or compensating defects. It doesn't show whether so much can be dissolved, or how much of it would be active in a real sample. In particular, one neutral dopant can't form a negative DX centre by taking another's electron.", "formula": "Ga16P15S", "nearest_dopants_apart_ang": 9.4, "vectors_ang": [[-5.452, 5.452, 5.452], [5.452, -5.452, 5.452], [5.452, 5.452, -5.452]]}, "structure": {"method": "r²SCAN in VASP 6.6.1 (our patched build), on a k-mesh of 3×3×3, through Γ, with our own optimiser. PBEsol first relaxed 6 starts with no symmetry in a cell of 64 atoms: the dopant on its site, with its neighbours moved out or in, with a bond broken in either of two ways, and shaken. r²SCAN then relaxed the lowest few there, each with the symmetry that it nearly had, and the best once more with no symmetry and a bond stretched. The lowest, and up to three others that might be lower at this concentration, were then relaxed in this cell. A form with less symmetry is taken only if it's lower by about 0.03 eV. In r²SCAN, a dopant whose valence differs from the replaced atom's began with a moment, and unless one is given lost it, or was lower without it. A hybrid's own relaxation, which wasn't run, might trap a carrier that this leaves free.", "site": "P site, beside 4 Ga", "point_group": "-43m", "keeps_the_site's_symmetry": true, "dopant's_move_ang": 0.0, "bonds_ang": ["Ga 2.445", "Ga 2.445", "Ga 2.445", "Ga 2.445"], "the_replaced_atom's_bonds_ang": ["Ga 2.361", "Ga 2.361", "Ga 2.361", "Ga 2.361"], "atoms_near_the_dopant_ang": ["S 0.000 0.000 0.000", "Ga 1.412 1.412 -1.412", "Ga 1.412 -1.412 1.412", "Ga -1.412 1.412 1.412", "Ga -1.412 -1.412 -1.412", "P -0.011 -2.726 2.726", "P -0.011 2.726 -2.726", "P -2.726 -0.011 2.726", "P 2.726 2.727 0.011", "P 2.726 0.011 2.727", "P -2.726 2.726 -0.011", "P 0.011 2.726 2.727", "P 0.011 -2.726 -2.726", "P 2.726 -0.011 -2.726", "P 2.726 -2.726 -0.011", "P -2.726 0.011 -2.726", "P -2.726 -2.726 0.011"]}, "lattice_strain": {"method": "r²SCAN in VASP 6.6.1 (our patched build): the doped cell's stress, less the undoped cell's and corrected for the plane waves' cutoff and the forces left on its atoms, over the host's stiffness. This is the strain that would free the cell, to first order, averaged over the dopant's orientations. It includes the free carriers' own effect. The bands below are at the undoped lattice, and the gap's further change is the undoped host's under this strain, in r²SCAN.", "known_error": "Against measured lattices, for 17 dopants in Si, Ge, diamond, GaAs, GaSb and two oxides, the median error in the strain over the dopants' density was 0.25 Å³, or 9%, with every sign right, which passed our check. In those oxides, Nb's in SrTiO₃ was 1% too large, and Sn's in In₂O₃ 37% too small. It has no layered host. ", "mean_linear_strain_percent": 0.035, "linear_strain_over_the_dopants'_density_ang3": 0.23, "gap's_further_change_eV": 0.002}, "bands": {"method": "Each method is a self-consistent run in VASP 6.6.1 (our patched build) on the structure above, with a Gaussian smearing of 0.08 eV and no spin–orbit coupling. Our own script unfolds its orbitals by projecting them on the host's Bloch states. A doped cell's band edge is where most of the weight of the host's edge state has gone, so the dopant's own states may lie in the gap beyond it. Where the dopant splits degenerate states, an edge or valley is the mean of those that fold onto one k-point of the cell. Changes are from the same cell with no dopant, and an edge's own shift is against the mean potential at the cores of the host's atoms beyond the dopant's neighbours. A share on an atom is that of the weight within all the atoms' spheres. Carriers count as free where over half of their orbital (or 35%, if that gives a whole number of them) lies on the host's few states nearest the edge, or nearly all on its nearest dozen, and the edge itself holds some. Two filled orbitals that share one such state evenly count as one. The plane waves reach 430 eV, with the PAW files Ga_d_GW, P_GW and S_GW. The undoped host's Fermi surface for that many carriers comes from fine k-meshes of its primitive cell, in the same method, at 0 K, and gives the rigid bands' values. The unfolded band's shift and slope at 4 pairs of k-points then give the values with the dopant, and those with the same carriers in a uniform background in its place. Those points lie away from the array's Bragg planes, on HSE06's surface for the nearest of 0.5, 1, 2 or 3 carriers in the cell. An ordered array also slows an orbital just by mixing in the host's states that it folds nearby, as a random alloy wouldn't. So the slope is divided by that which the same mixture of up to 14 of the nearest would have in the rigid bands. The Fermi level and the edges keep the array's repulsion between those states, except among nearly level ones, whose mean is taken. The optical mass is ne²/ε₀ωp², with ωp unscreened, so a measured plasma edge lies lower by about √ε∞. It has no enhancement by phonons. None of these functionals has the carriers' dynamical screening, which narrows a real doped crystal's gap, and only the hybrid has part of their exchange. The array folds host states near the conduction edge onto each other, and the dopant's self-consistent potential mixes them. The scattering potential is the root-mean-square matrix element between those that first become nearly level, about 0.03 eV from the edge and 1.15 Å⁻¹ apart, times the cell's volume. Where a second band is nearly level at the same wavevector, the mean includes the element with it too, which may be zero by symmetry. In the Born approximation the rate of scattering between them goes as its square. It isn't a mobility, and says nothing of scattering between other states. It's left out where the dopant mixes them strongly with further levels.", "known_error": "The masses missed our check against measured plasma energies: for 10 pairs of host and dopant, HSE06's median error was 32%, and the meta-GGAs' 19 to 34%. In HSE06, Mo in In₂O₃ got no mass, and counts as a miss. P in Ge was within 1%, Sn in In₂O₃ about 10% too light, C in GaAs 45% too heavy, and Nb in SrTiO₃ 65% too light. Two labs' masses for Al in ZnO themselves differ by a factor of 1.8. The rise of the absorption edge, or of the Fermi level over the valence edge, missed our check: for 10 donors in oxides and GaN, HSE06's was always above the measured one, by a median of 0.24 eV, or 82%, and the meta-GGAs' by 0.23 to 0.29 eV. It had the right order in 39 of the 41 pairs of one lab's samples that differ by over 0.05 eV. The gap's narrowing by carriers missed our check: for Si in β-Ga₂O₃ and Zn in GaAs, HSE06 gave only about 12% of that inferred from measurements, and the meta-GGAs about 5%. In our tests on F in ZnO and Al in Si, a cutoff of 620 eV with finer grids moved the meta-GGAs' change of gap, Fermi level and mass by at most 1%. For Al in 54 atoms of Si, a finer k-mesh moved HSE06's by 3%, 1% and under 1%. The array's shape matters. For 147 dopants in two shapes of cell, scaled to one concentration, r²SCAN's change of gap differed by a median of 0.012 eV (28% of it), and for one in ten by over 0.04 eV, or more than its own size. Between two shapes of cell, for 120 donors and acceptors in r²SCAN, the dopant's effect on the Fermi level differed by a median of 0.006 eV (2% of its depth), and for one in ten by over 0.04 eV (9%). Its effect on the mass differed by under 4% of the mass for nine in ten. ", "HSE06, a screened hybrid": {"k_mesh": "2×2×2, shifted off Γ", "spin": "It was run without spin.", "outcome": "Each dopant gives 1 free electron to the host's conduction band, or 1.5×10²¹ cm⁻³.", "undoped_gap_eV": 2.263, "gap_change_eV": -0.018, "conduction_edge": {"shift_eV": -0.152, "weight_kept_percent": 80, "on_the_dopant_percent": 6.2, "split_between": [{"shift_eV": -0.152, "weight_percent": 80}, {"shift_eV": 0.234, "weight_percent": 19}]}, "valence_edge": {"shift_eV": -0.134, "weight_kept_percent": 96, "on_the_dopant_percent": 2.5}, "next_valleys": [{"band": "conduction", "at": "L", "from_the_edge_when_undoped_eV": 0.238, "change_eV": 0.032}, {"band": "conduction", "at": "Γ", "from_the_edge_when_undoped_eV": 0.505, "change_eV": -0.076}], "free_electrons": {"with_the_dopant": {"fermi_level_above_the_conduction_edge_eV": 0.345, "fermi_level_above_the_valence_edge_eV": 2.59, "optical_mass_in_electron_masses": 0.412, "unscreened_plasma_energy_eV": 2.27}, "undoped_in_a_uniform_background": {"gap_change_eV": -0.061, "fermi_level_above_the_conduction_edge_eV": 0.354, "optical_mass_in_electron_masses": 0.403, "unscreened_plasma_energy_eV": 2.3}, "undoped_with_rigid_bands": {"fermi_level_above_the_conduction_edge_eV": 0.336, "optical_mass_in_electron_masses": 0.409, "unscreened_plasma_energy_eV": 2.28, "states_at_the_fermi_level_per_eV_cm3": 8.9e+21}}, "band_at_the_fermi_surface": {"slope_over_the_undoped_band's": 0.99, "at_each_pair_of_k_points": [0.98, 1.0, 0.99, 0.99], "with_only_the_seven_nearest_put_down_to_the_array": 0.97, "with_the_array's_own_slowing": 0.94, "weight_kept_percent": 86, "on_the_dopant_percent": 5.2, "mostly_in_its_shell": "s", "on_the_replaced_atom_when_undoped_percent": 2.4}, "scattering_potential_for_electrons_eV_ang3": 76.0}, "r²SCAN, a meta-GGA": {"k_mesh": "6×6×6, shifted off Γ", "spin": "It was run without spin.", "outcome": "Each dopant gives 1 free electron to the host's conduction band, or 1.5×10²¹ cm⁻³.", "undoped_gap_eV": 1.848, "gap_change_eV": 0.028, "conduction_edge": {"shift_eV": -0.104, "weight_kept_percent": 84, "on_the_dopant_percent": 5.8, "split_between": [{"shift_eV": -0.104, "weight_percent": 84}, {"shift_eV": 0.266, "weight_percent": 15}]}, "valence_edge": {"shift_eV": -0.132, "weight_kept_percent": 97, "on_the_dopant_percent": 2.7}, "next_valleys": [{"band": "conduction", "at": "L", "from_the_edge_when_undoped_eV": 0.186, "change_eV": -0.007}, {"band": "conduction", "at": "Γ", "from_the_edge_when_undoped_eV": 0.485, "change_eV": -0.104}], "free_electrons": {"with_the_dopant": {"fermi_level_above_the_conduction_edge_eV": 0.299, "fermi_level_above_the_valence_edge_eV": 2.176, "optical_mass_in_electron_masses": 0.409, "unscreened_plasma_energy_eV": 2.28}, "undoped_in_a_uniform_background": {"gap_change_eV": -0.019, "fermi_level_above_the_conduction_edge_eV": 0.313, "optical_mass_in_electron_masses": 0.399, "unscreened_plasma_energy_eV": 2.31}, "undoped_with_rigid_bands": {"fermi_level_above_the_conduction_edge_eV": 0.309, "optical_mass_in_electron_masses": 0.4, "unscreened_plasma_energy_eV": 2.31, "states_at_the_fermi_level_per_eV_cm3": 9.7e+21}, "rigid_bands'_change_with_spin_orbit_coupling": {"fermi_level's_depth_eV": 0.0, "optical_mass_percent": 0}}, "band_at_the_fermi_surface": {"slope_over_the_undoped_band's": 0.98, "at_each_pair_of_k_points": [0.98, 0.98, 0.98, 0.98], "with_only_the_seven_nearest_put_down_to_the_array": 0.96, "with_the_array's_own_slowing": 0.93, "weight_kept_percent": 88, "on_the_dopant_percent": 4.9, "mostly_in_its_shell": "s", "on_the_replaced_atom_when_undoped_percent": 2.5}, "scattering_potential_for_electrons_eV_ang3": 72.0}, "TASK, a meta-GGA made for band gaps": {"k_mesh": "6×6×6, shifted off Γ", "spin": "It was run without spin.", "outcome": "Each dopant gives 1 free electron to the host's conduction band, or 1.5×10²¹ cm⁻³.", "undoped_gap_eV": 2.369, "gap_change_eV": 0.019, "conduction_edge": {"shift_eV": -0.124, "weight_kept_percent": 88, "on_the_dopant_percent": 5.3, "split_between": [{"shift_eV": -0.124, "weight_percent": 86}, {"shift_eV": 0.272, "weight_percent": 8}]}, "valence_edge": {"shift_eV": -0.143, "weight_kept_percent": 96, "on_the_dopant_percent": 2.6}, "next_valleys": [{"band": "conduction", "at": "L", "from_the_edge_when_undoped_eV": 0.239, "change_eV": -0.003}, {"band": "conduction", "at": "Γ", "from_the_edge_when_undoped_eV": 0.808, "change_eV": -0.159}], "free_electrons": {"with_the_dopant": {"fermi_level_above_the_conduction_edge_eV": 0.304, "fermi_level_above_the_valence_edge_eV": 2.693, "optical_mass_in_electron_masses": 0.404, "unscreened_plasma_energy_eV": 2.29}, "undoped_in_a_uniform_background": {"gap_change_eV": -0.051, "fermi_level_above_the_conduction_edge_eV": 0.33, "optical_mass_in_electron_masses": 0.393, "unscreened_plasma_energy_eV": 2.33}, "undoped_with_rigid_bands": {"fermi_level_above_the_conduction_edge_eV": 0.314, "optical_mass_in_electron_masses": 0.396, "unscreened_plasma_energy_eV": 2.32, "states_at_the_fermi_level_per_eV_cm3": 9.7e+21}}, "band_at_the_fermi_surface": {"slope_over_the_undoped_band's": 0.98, "at_each_pair_of_k_points": [0.98, 0.98, 0.98, 0.98], "with_only_the_seven_nearest_put_down_to_the_array": 0.96, "with_the_array's_own_slowing": 0.94, "weight_kept_percent": 88, "on_the_dopant_percent": 4.9, "mostly_in_its_shell": "s", "on_the_replaced_atom_when_undoped_percent": 2.5}, "scattering_potential_for_electrons_eV_ang3": 82.0}, "LAK, a meta-GGA made for gaps and bonding": {"k_mesh": "6×6×6, shifted off Γ", "spin": "It was run without spin.", "outcome": "Each dopant gives 1 free electron to the host's conduction band, or 1.5×10²¹ cm⁻³.", "undoped_gap_eV": 2.241, "gap_change_eV": 0.037, "conduction_edge": {"shift_eV": -0.097, "weight_kept_percent": 85, "on_the_dopant_percent": 5.7, "split_between": [{"shift_eV": -0.097, "weight_percent": 85}, {"shift_eV": 0.267, "weight_percent": 13}]}, "valence_edge": {"shift_eV": -0.134, "weight_kept_percent": 96, "on_the_dopant_percent": 2.5}, "next_valleys": [{"band": "conduction", "at": "L", "from_the_edge_when_undoped_eV": 0.234, "change_eV": -0.021}, {"band": "conduction", "at": "Γ", "from_the_edge_when_undoped_eV": 0.657, "change_eV": -0.137}], "free_electrons": {"with_the_dopant": {"fermi_level_above_the_conduction_edge_eV": 0.285, "fermi_level_above_the_valence_edge_eV": 2.563, "optical_mass_in_electron_masses": 0.44, "unscreened_plasma_energy_eV": 2.2}, "undoped_in_a_uniform_background": {"gap_change_eV": -0.001, "fermi_level_above_the_conduction_edge_eV": 0.306, "optical_mass_in_electron_masses": 0.429, "unscreened_plasma_energy_eV": 2.23}, "undoped_with_rigid_bands": {"fermi_level_above_the_conduction_edge_eV": 0.308, "optical_mass_in_electron_masses": 0.429, "unscreened_plasma_energy_eV": 2.23, "states_at_the_fermi_level_per_eV_cm3": 9.9e+21}}, "band_at_the_fermi_surface": {"slope_over_the_undoped_band's": 0.98, "at_each_pair_of_k_points": [0.98, 0.98, 0.98, 0.97], "with_only_the_seven_nearest_put_down_to_the_array": 0.96, "with_the_array's_own_slowing": 0.93, "weight_kept_percent": 86, "on_the_dopant_percent": 5.1, "mostly_in_its_shell": "s", "on_the_replaced_atom_when_undoped_percent": 2.5}, "scattering_potential_for_electrons_eV_ang3": 70.0}, "agreement": "The methods agree on the number of free carriers. At the undoped lattice the gap narrows in HSE06, and widens in r²SCAN, TASK and LAK. Against the rigid bands', the optical mass changes by no more than 8% in HSE06, r²SCAN, TASK and LAK."}, "run_times": ["PBEsol relaxation of a doped cell in VASP, 6 runs (64 atoms): 171 to 383 s each on 8 vCPUs (AMD EPYC, Intel Xeon).", "r²SCAN relaxation of a doped cell in VASP, 2 runs (64 atoms): 741 to 3,406 s each on 32 vCPUs (AMD EPYC, Intel Xeon).", "r²SCAN relaxation of a doped cell in VASP (32 atoms): 586 s on 8 vCPUs (AMD EPYC).", "r²SCAN bands of the doped cell in VASP (32 atoms): 656 s on 16 vCPUs (AMD EPYC).", "r²SCAN stress of the doped cell in VASP (32 atoms): 616 s on 16 vCPUs (Intel Xeon).", "r²SCAN stress of the undoped cell in VASP (32 atoms): 496 s on 16 vCPUs (AMD EPYC).", "r²SCAN bands of the undoped cell in VASP (32 atoms): 999 s on 16 vCPUs (Intel Xeon).", "r²SCAN bands of the undoped cell with carriers in a uniform background in VASP (32 atoms): 832 s on 16 vCPUs (Intel Xeon).", "TASK bands of the doped cell in VASP (32 atoms): 709 s on 16 vCPUs (Intel Xeon).", "TASK bands of the undoped cell in VASP (32 atoms): 582 s on 16 vCPUs (Intel Xeon).", "TASK bands of the undoped cell with carriers in a uniform background in VASP (32 atoms): 576 s on 16 vCPUs (Intel Xeon).", "LAK bands of the doped cell in VASP (32 atoms): 612 s on 16 vCPUs (AMD EPYC).", "LAK bands of the undoped cell in VASP (32 atoms): 615 s on 16 vCPUs (AMD EPYC).", "LAK bands of the undoped cell with carriers in a uniform background in VASP (32 atoms): 729 s on 16 vCPUs (AMD EPYC).", "HSE06 bands of the doped cell in VASP (32 atoms): 1,808 s on 32 vCPUs (AMD EPYC).", "HSE06 bands of the undoped cell in VASP (32 atoms): 2,128 s on 32 vCPUs (Intel Xeon).", "HSE06 bands of the undoped cell with carriers in a uniform background in VASP (32 atoms): 1,823 s on 32 vCPUs (Intel Xeon)."]}